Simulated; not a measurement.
{"formula": "RbTiO(AsO4)", "space_group": "Pna2_1", "property": "the electronic and static permittivities, Born charges and optical vibrations at Γ", "method": {"name": "the dielectric response, starting from the crystal as relaxed in PBE", "program": "our DFT code", "run_in": "PBE", "as_run": ["Our DFT code calculated the response to a field and the vibrations at Γ by perturbation theory in PBE, for the relaxed crystal."], "by_quantity": ["birefringence: PBE, of the electrons alone, at long wavelengths; in size", "refractive index: PBE, of the electrons alone, at long wavelengths"], "in_general": "Perturbation theory gives the electronic permittivity and, except in most magnets, the Born charges. Where it can't take the ground state's functional, another stands in. Harmonic vibrations give the ions' part. Against measurements, r²SCAN's electronic permittivity was typically 5% off (HSE06's 2%), at worst 31% high or 66% low, and the top frequency 3%. Across 120 crystals, r²SCAN's static permittivity was typically 4% off below 20, and 21% above. Our DFT code gives the electrons' response and force constants. A repeat uses VASP. Our own scripts take slopes where runs give only forces or Berry phases, impose symmetry and sum rules, find the modes, and apply Gonze and Lee's formulas."}, "notes": ["Our DFT code calculated the response to a field and the vibrations at Γ by perturbation theory in PBE, for the relaxed crystal."], "structure": {"cell": {"a": 13.456, "b": 6.777, "c": 10.899}, "sites": [["Rb", "4a", 0.1096, 0.1943, 0], ["Rb", "4a", 0.1182, 0.7822, 0.2493], ["Ti", "4a", 0.1286, 0.5048, 0.5717], ["Ti", "4a", 0.2479, 0.7668, 0.8221], ["As", "4a", 0.0002, 0.3321, 0.315], ["As", "4a", 0.1795, 0.0066, 0.5627], ["O", "4a", 0.0117, 0.5355, 0.6813], ["O", "4a", 0.0136, 0.4944, 0.4312], ["O", "4a", 0.1011, 0.8189, 0.838], ["O", "4a", 0.1043, 0.1897, 0.292], ["O", "4a", 0.1076, 0.2068, 0.5955], ["O", "4a", 0.1097, 0.8046, 0.5261], ["O", "4a", 0.218, 0.5619, 0.6835], ["O", "4a", 0.2175, 0.4471, 0.4353], ["O", "4a", 0.2426, 0.544, 0.9391], ["O", "4a", 0.243, 0.4619, 0.1843]], "relaxed_in": "PBE", "starting_structure": "a measured one from the Crystallography Open Database"}, "values": {"electronic_permittivity": 3.79, "static_permittivity": 19.3, "refractive_index": 1.948, "birefringence": 0.1, "lowest_optical_vibration_at_Γ_in_cm⁻¹": 40, "highest_vibration_at_Γ_without_the_longitudinal_shift_in_cm⁻¹": 887, "highest_vibration_at_Γ_with_the_longitudinal_shift_in_cm⁻¹": 888}, "notes_on_the_results": {"notes": ["Electronic permittivity ε∞, with the ions held: 3.65 along a, 3.69 along b and 4.04 along c, with a mean of 3.79. Well below the gap and above the vibrations, the mean gives a refractive index of 1.948, and the birefringence is 0.100.", "Born charges in e, as means over directions, with their range over an element's sites: Rb +1.29 to +1.30, Ti +5.57 to +5.86, As +3.89 to +3.98, O −2.71 to −1.97.", "Static permittivity, with the ions free and the cell held: 15.6 along a, 17.2 along b and 25.2 along c, with a mean of 19.3. Of the 15.5 that the ions add to the mean, 1.19 comes from the vibration at 211 cm⁻¹ (kinetic energy 52% O, 31% Ti and 15% As). The lowest vibration that adds 0.1 or more is at 40 cm⁻¹ (39% Rb, 32% O, 14% Ti and 14% As), and adds 0.33. The polar vibrations' mean frequency, weighted by what each adds and taken over inverse squares, is 126 cm⁻¹.", "Optical vibrations at Γ, without the longitudinal shift, run from 40 to 887 cm⁻¹, and number 189. The lowest one's kinetic energy is 39% Rb, 32% O, 14% Ti and 14% As, and the highest one's 85% O. With the field that a long polar wave brings, the highest frequency in any direction is 888 cm⁻¹."]}, "run_times": {"this_calculation": ["Our DFT code, PBE DFPT Γ-point phonons, permittivity and Born charges with their ground state (64 atoms, 12 k-points, 48-point k-mesh for the field's response in a reduced basis): 77 min on 16 vCPUs (AMD EPYC)."]}}